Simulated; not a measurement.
{"formula": "MnRh3Al2", "space_group": "P-3m1", "property": "magnetic moments under pressure", "method": {"name": "r²SCAN, from cells of slightly less and more volume with the shape and atoms relaxed, at 0 K", "program": "dft", "known_error": "In our tests of r²SCAN on three strongly magnetic metals, the net moment's fall with pressure was within 12% of the measured one in two of them, but three times too small in YFe₂, and in 29 crystals whose d ln m/d ln V was 1 or more, another meta-GGA found no magnetic order in half, and typically differed by a factor of two in the rest."}, "notes": ["The remaining notes are on the crystal's structure and ground state.", "r²SCAN can give a metal moments that are too large, or that the real one lacks, and can choose the wrong order."], "structure": {"cell": {"a": 4.234, "c": 5.205}, "sites": [["Mn", "1a", 0, 0, 0], ["Rh", "1b", 0, 0, 0.5], ["Rh", "2d", "1/3", "2/3", 0.1744], ["Al", "2d", "1/3", "2/3", 0.6727]], "relaxed_in": "r²SCAN", "starting_structure": "a guess, made by putting other elements into another crystal's structure, and relaxing or resizing it with learned potentials"}, "values": {"log_moment_slope_with_log_volume": 0.34, "hydrostatic_bulk_modulus_GPa": 202}, "ground_state": {"method": "r²SCAN", "program": "dft", "energy_above_hull_meV_per_atom": 0, "magnetic_order": "ferromagnetic"}, "notes_on_the_results": {"notes": ["With 2% less and more volume (steps of 0.02 in ln V), and the shape and atoms relaxed, in the same magnetic order, the pressure changes by +4.22 and −3.84 GPa, which is a bulk modulus of 202 GPa. Each 1% of volume changes a by 0.33% and c by 0.34%.", "The integral of the spin density's size, which is 0.85 μB per atom, changes by −0.69% when squeezed and by +0.68% when stretched, so d ln m/d ln V is 0.34. The net moment changes by −0.026 and +0.027 μB per formula unit."]}, "run_times": {"this_property": ["r²SCAN relaxation in a fixed cell, 5 runs (6 atoms, 1,152 k-points, spin-polarised): from 11 s to 14 s (both of those: 3 steps) on 16 vCPUs, summing to 62 s."]}}